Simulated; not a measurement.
{"formula": "Ce3RuSn6", "space_group": "Cmcm", "property": "relaxed structure and formation energy", "method": {"name": "r²SCAN", "program": "dft", "known_error": "On alloys and other crystals with few anions or none in our tests, it missed measured formation enthalpies by 0.05 eV per atom and volumes by 1.5% on average. Its competing phases and elements may have used any of our builds. Put on one zero, their energies agreed within 0.13 meV per atom in nine of ten, but about one magnetic run in fifty ended in another state."}, "notes": ["A learned potential took the relaxation's first steps, and DFT finished it. No distortion of lower symmetry was looked for, except any that an order of spins or orbitals brings, so the crystal may be unstable against one.", "The values with spin–orbit coupling rest on a further run, with no atom moved and the spins started along c. All the others leave it out.", "The hull is built from a list of measured and predicted phases of these elements, in the same method. Most of those were relaxed by a learned potential and then loosely by DFT, which in a few left the potential's cell as it was.", "In our tests the cohesive energies of 22 transition metals missed by 0.4 eV per atom on average, and a compound carries its elements' errors in proportion.", "The states at the Fermi level are averaged over about 0.1 eV.", "A label such as Ce1 counts that element's sites, in the structure's order.", "The formation energy is relative to fcc Ce, hcp Ru and grey Sn.", "Our list of phases has no other structure of this formula, so none was compared.", "r²SCAN leaves the 4f electron of trivalent Ce at the Fermi level, which can make an insulator a metal. A partly filled 4f shell has several states in r²SCAN, and a calculation can end in one that is up to 0.1 eV per atom above the lowest. r²SCAN puts grey tin, the reference for Sn, about 0.1 eV per atom too far below white tin, the metal (against the real difference in Mehl et al., arXiv:2010.07168). So a metal's formation energy can be about 0.1 eV too high for each Sn atom, as our fit to measured intermetallics also finds, with a wide scatter. That changes its energy above the hull only where elemental Sn is a competing phase.", "r²SCAN can give a metal moments that are too large, or that the real one lacks, and can choose the wrong order.", "The moment on Ce is the spin alone, without the orbital moment, which opposes the spin and is usually larger."], "caution": "Some of these results are doubtful; see the notes after them.", "structure": {"cell": {"a": 4.705, "b": 16.986, "c": 13.388}, "sites": [["Ce", "4c", 0, 0.1026, 0.25], ["Ce", "8f", 0, 0.1022, 0.594], ["Ru", "4c", 0, 0.3024, 0.25], ["Sn", "4c", 0, 0.4577, 0.25], ["Sn", "4c", 0, 0.7336, 0.25], ["Sn", "8f", 0, 0.2452, 0.0681], ["Sn", "8f", 0, 0.4331, 0.5776]], "relaxed_in": "r²SCAN", "before_relaxation": {"source": "a calculated one from the Materials Project", "space_group": "Cmcm", "cell": {"a": 4.757, "b": 16.549, "c": 13.317}, "sites": [["Ce", "4c", 0, 0.1023, 0.25], ["Ce", "8f", 0, 0.101, 0.5944], ["Ru", "4c", 0, 0.3015, 0.25], ["Sn", "4c", 0, 0.4601, 0.25], ["Sn", "4c", 0, 0.7324, 0.25], ["Sn", "8f", 0, 0.2441, 0.066], ["Sn", "8f", 0, 0.4261, 0.5757]]}}, "values": {"formation_energy_eV_per_atom": -0.644, "energy_above_hull_meV_per_atom": 0, "cohesive_energy_eV_per_atom": 4.42, "band_gap_eV": 0.0, "states_at_fermi_level_per_eV_per_atom": 0.62, "unenhanced_sommerfeld_coefficient_mJ_per_K2_per_mol_of_atoms": 1.45, "density_g_per_cm3": 7.66, "volume_Å3_per_atom": 26.75, "magnetic_order": "antiferromagnetic", "kind_of_order_is_decided_in_this_method": false, "net_moment_μB_per_formula_unit": 0.0, "formation_energy_with_spin_orbit_eV_per_atom": -0.644, "band_gap_with_spin_orbit_eV": 0.0, "states_at_fermi_level_with_spin_orbit_per_eV_per_atom": 0.63, "dimensions_of_bonding": 3, "is_polar": false, "nearest_neighbours_Å": {"Ru–Sn": 2.62, "Sn–Sn": 2.96, "Ce–Sn": 3.24}, "neighbours": {"Ce1": "10 Sn at 3.24 to 3.43 Å, 1 Ru at 3.39 Å and 2 Ce at 4.06 Å", "Ce2": "10 Sn at 3.26 to 3.72 Å, 2 Ru at 3.54 Å and 3 Ce (1 at 4.06, 1 at 4.18 and 1 at 4.29 Å)", "Ru": "5 Sn (2 at 2.62, 2 at 2.63 and 1 at 2.64 Å) and 5 Ce (1 at 3.39 and 4 at 3.54 Å)", "Sn1": "1 Ru at 2.64 Å, 2 Sn at 2.96 Å and 6 Ce (4 at 3.31 and 2 at 3.40 Å)", "Sn2": "2 Ru at 2.63 Å (127° apart), 4 Ce (2 at 3.24 and 2 at 3.49 Å) and 6 Sn (4 at 3.39 and 2 at 3.65 Å)", "Sn3": "1 Ru at 2.62 Å, 4 Sn (2 at 2.98 and 2 at 3.39 Å) and 4 Ce (1 at 3.26, 1 at 3.43 and 2 at 3.52 Å)", "Sn4": "6 Sn (2 at 2.96 to 3.08 and 4 at 3.65 to 3.84 Å) and 6 Ce (2 at 3.34, 2 at 3.35 and 2 at 3.72 Å)"}, "lowest_mixture_of_other_formulas": [{"formula": "Ce3Sn7", "space_group": "Cmmm", "share_of_atoms": 0.667, "formation_energy_eV_per_atom": -0.627, "structure_is_from": "the Materials Project"}, {"formula": "CeRuSn", "space_group": "C2/m", "share_of_atoms": 0.25, "formation_energy_eV_per_atom": -0.703, "structure_is_from": "the Materials Project"}, {"formula": "CeRuSn3", "space_group": "Pm-3n", "share_of_atoms": 0.083, "formation_energy_eV_per_atom": -0.526, "structure_is_from": "the Materials Project"}], "energy_above_that_mixture_meV_per_atom": -6}, "notes_on_the_results": {"notes": ["The relaxed crystal is itself among the listed phases, one from the Materials Project, and the Materials Project or the COD lists a sample in its space group.", "The magnetic order is undecided, since the lowest states are too close to rank with confidence."]}, "run_times": {"relaxation_and_ground_state": ["r²SCAN single point (20 atoms, 24 k-points, spin-polarised): 56 s on 4 vCPUs (AMD EPYC).", "r²SCAN single point, 2 runs (20 atoms): 11 s (96 k-points, light settings) and 93 s (192 k-points, spin-polarised) on 16 vCPUs (AMD EPYC).", "r²SCAN relaxation, 2 runs (96 k-points, spin-polarised): 17 min (20 atoms, 8 steps) and 2.3 h (40 atoms, 4 steps) on 16 vCPUs (AMD EPYC).", "r²SCAN single point, 19 runs (spin-polarised): from 4.0 min (20 atoms, 96 k-points, light settings) to 34 min (40 atoms, 96 k-points) on 16 vCPUs (AMD EPYC), summing to 4.6 h.", "r²SCAN single point, 5 runs (spin-polarised): from 3.9 min (40 atoms, 48 k-points, light settings) to 2.4 h (40 atoms, 96 k-points) on 32 vCPUs, summing to 3.3 h.", "r²SCAN single point, with its SCF unconverged, 3 runs (spin-polarised): from 8.4 min (40 atoms, 48 k-points, light settings) to 63 min (40 atoms, 96 k-points) on 16 vCPUs (AMD EPYC), summing to 82 min.", "r²SCAN relaxation, with its SCF unconverged (40 atoms, 96 k-points, spin-polarised): 81 min on 16 vCPUs (AMD EPYC).", "r²SCAN relaxation, out of memory (40 atoms, 96 k-points, spin-polarised): 6 s on 32 vCPUs (AMD EPYC).", "r²SCAN single point with band energies (40 atoms, 96 k-points, bands at 93 k-points, spin-polarised): 39 min on 16 vCPUs (AMD EPYC).", "r²SCAN single point with density of states (40 atoms, 20 k-points, 160-point k-mesh for the density of states, spin-polarised): 18 min on 16 vCPUs (AMD EPYC).", "r²SCAN+SOC single point with density of states (40 atoms, 20 k-points, 160-point k-mesh for the density of states): 3.5 h on 16 vCPUs (AMD EPYC).", "Together these used 336 vCPU-hours."]}}